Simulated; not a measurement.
{"formula": "YbHg2", "space_group": "P6/mmm", "property": "orbital make-up of the electronic states", "method": {"name": "r²SCAN, with Löwdin's projections of the states", "program": "our DFT code", "known_error": "In our tests on 61 crystals, our DFT code and VASP agreed within 0.05 eV on a centre and 1 point on a share nine times in ten, but another choice of orbitals often changes a share by 10 to 60% of itself, and typically moves a centre by 0.1 eV, or by 0.3 for an early metal's d and 0.7 for a metal's p."}, "notes": ["Our DFT code projects the states on free atoms' orbitals, made orthogonal by Löwdin's method, and our own script averages over energy, so counts and shares are approximate.", "A shell's centre is the mean energy of the middle 80% of its filled states, over all its element's atoms, and its marks are the means around their 10% and 90% points. Its count includes its share of the bonds, so a formally empty shell has one too.", "Energies are from the Fermi level, and states are counted down to −12 eV, or −17 for Yb 5d and Hg 5d. A shell may have gaps between its marks, so its centre is a mean and needn't be a level. Weight in a distant band can pull a mark far out, and the centre too.", "Densities of states are of both spins, and are converged to about 5%, except beside narrow peaks and in dips. Those at the Fermi level are averaged over about 0.1 eV, so beside a steep edge they take in its tail.", "The rest of the states lies in shells that aren't named, such as most elements' outer s, or in no orbital, as between the atoms. Most metals' empty p shells aren't projected on, so their neighbours' counts and shares take in part of that weight.", "The d shell of Yb is wide enough to take in part of the neighbours' states, so its weight in the filled states and at the Fermi level can be too high.", "These states are calculated without spin–orbit coupling, which would split Hg 5d and Yb 4f.", "The remaining notes are on the crystal's structure and ground state.", "A measured crystal that otherwise matches it is reported with a distortion to a lower symmetry, which the calculated one lacks.", "r²SCAN binds trivalent Yb too weakly, by about 0.6 eV for each Yb atom beyond its usual error, and divalent YbCl₂ by 0.4, in our tests against measurement. It also puts Yb's filled 4f levels too high, which narrows the gap of a compound of divalent Yb or closes it."], "structure": {"cell": {"a": 4.908, "c": 3.496}, "sites": [["Yb", "1a", 0, 0, 0], ["Hg", "2d", "1/3", "2/3", 0.5]], "relaxed_in": "r²SCAN", "starting_structure": "a measured one from the Crystallography Open Database"}, "values": {"filled_shells": {"Yb 5d": {"electrons_per_atom": 2.3, "centre_eV": -3.08, "lower_mark_eV": -7.8, "upper_mark_eV": -0.3}, "Yb 4f": {"electrons_per_atom": 13.8, "centre_eV": -0.33, "lower_mark_eV": -0.4, "upper_mark_eV": -0.3}, "Hg 5d": {"electrons_per_atom": 9.9, "centre_eV": -7.74, "lower_mark_eV": -8.6, "upper_mark_eV": -6.8}}, "states_at_the_fermi_level_per_eV_per_atom": 0.73, "mean_states_per_eV_per_atom_in_ranges_from_the_fermi_level": {"−1.5 to 0 eV": 3.49, "−0.3 to 0 eV": null, "0 to 0.3 eV": 0.48, "0 to 1.5 eV": 0.48}, "shares_at_the_fermi_level_percent": {"Yb 4f": 41, "Yb 5d": 32, "Hg 5d": 1, "the rest": 25}, "states_at_the_fermi_level_per_eV_per_atom_of_its_element": {"Yb 5d": 0.71, "Yb 4f": 0.91, "Hg 5d": 0.013}}, "ground_state": {"method": "r²SCAN", "program": "our DFT code", "energy_above_hull_meV_per_atom": 0, "magnetic_order": "none"}, "notes_on_the_results": {"notes": ["No mean is given from −0.3 to 0 eV, since so many states lie near the range's far end that the table's steps of 0.05 eV, with a slight error in the Fermi level, could change it by over a tenth.", "Within 1.5 eV of the Fermi level the density of states, per eV and atom and averaged over about 0.1 eV, is highest (20.70) at −0.35 eV. It stays above half of that from −0.42 to −0.23 eV. Within 1.5 eV of the Fermi level it is lowest (0.29) at the lower end of that range.", "The remaining notes are on the crystal's structure and ground state.", "The crystal's relaxation began in space group P-3m1 with 3 atoms in the primitive cell, and ended within 0.03 Å of the higher symmetry of space group P6/mmm."]}, "run_times": {"this_property": ["Our DFT code, r²SCAN single point with density of states (3 atoms, 640 k-points, 4,864-point k-mesh for the density of states): 24 s on 4 vCPUs (AMD EPYC)."]}}